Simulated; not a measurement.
{"molecule": "SbMe", "what": "The cross section and rate for the ionisation of methylantimony by electrons, with its polarisability, in the gas", "formula": "CH3Sb", "ligands": {"Me": "methyl"}, "about": "Each species is calculated as one molecule in vacuum, in its lowest form found. Molecules are chosen to fill series, and some have never been made.", "series": ["The ions of MMe, in the gas", "The ions of SbX, in the gas", "The ions of SbHₙMe, in the gas", "The ions of SbMeₙ, in the gas"], "method": {"structure": "The lowest form found of the neutral, a triplet, from starts that the learned potential OrbMol-v2 proposed. It was relaxed in ωB97X-D3(BJ), in PySCF.", "cross_section": "The binary-encounter-Bethe (BEB) model of Kim and Rudd (Phys. Rev. A 50, 3954), a formula with no fitted constant, on the binding and kinetic energies of Hartree–Fock orbitals from PySCF 2.15.1. Those are in def2-TZVP. The level with the largest share (93%) of the orbital that ωB97X-D3(BJ)'s ion lacks is moved to ωB97M-V's vertical ionisation energy, as is any that lies above that, and the others keep Hartree–Fock's energies, which are often too deep. The rates depend strongly on those levels, so they're rougher than the peak. It's the total over all the ions that a collision gives, but leaves out excitation followed by autoionisation. Orbitals of like energies are listed together. Atoms beyond Ne have that basis uncontracted, and SBKJC core potentials, after Huo and Kim (Chem. Phys. Lett. 319, 576). Ionisation from those cores is left out.", "on_G₀W₀'s_levels": "The same sum, on ωB97X-D3(BJ)'s orbitals in that basis, with their binding energies from PySCF's G₀W₀ (density-fitted, by analytic continuation), and with no level moved. Each estimates a band of the photoelectron spectrum, without spin–orbit coupling, though beyond about 20 eV a real band often breaks up into satellites. Levels that DFT puts deeper than 40 eV only keep DFT's energies, and are marked so. A level's make-up is Löwdin's, in the free atoms' orbitals. Each spin has levels of its own, which only roughly stand for the ion's multiplets.", "dipole_and_polarisability": "ωB97M-V without its VV10 term, in PySCF, with all electrons in x2c-TZVPPall and diffuse functions. The polarisability is the electronic part alone, from the dipole in small static fields."}, "checks_against_measurements": ["On 13 measured peak cross sections of main-group molecules (etchants, CO2 and halides of Si, Ga, Ge and Sn), BEB on Hartree–Fock's levels is off by a mean of 1.54 Å² (20.6%), and it misses the limits that were set beforehand (20% in values, 50% in their differences, and 85% of those with the right sign). Its mean signed error is -9.8%, and its largest is 3.71 Å². Its differences between related molecules are 38% off, and 10 of the 11 that are clearly not zero have the right sign. On those 13, BEB on G₀W₀'s levels is off by 22.7%, and misses the limits too. On 7 more (alcohols, oxides of nitrogen and C2H2), which are too few to judge, the two are off by 12.5% and 20.6%, or 16.1% and 19.5% with a rough value for SiMe4.", "The rates, and the cross sections away from the peak, aren't checked.", "On 240 measured photoelectron bands up to 20 eV, of 50 small closed-shell molecules with no metal (matched in order), G₀W₀ is off by a mean of 0.24 eV (1.6%) and at most 1.0 eV, which passes the limit of 3% that was set beforehand. On 58 measured first bands of closed shells, many with heavy atoms, G₀W₀ is off by a mean of 0.15 eV (1.3%) and at most 0.5 eV, which passes the limit of 3% that was set beforehand. Radicals' aren't checked.", "On 16 measured polarisabilities (of hydrides, halides, three metallocenes and OsO4), ωB97M-V is off by a mean of 0.31 Å³ (3.6%), which passes the limit of 6% that was set beforehand, as do its trends. It had no case like this one, so this counts as unchecked."], "vertical_ionisation_energy_eV": {"ωB97M-V": 7.95, "PBE0-D3(BJ)": 8.04, "r²SCAN-D4": 8.14, "B2GP-PLYP-D3(BJ)": 7.96, "CCSD(T)": 8.01}, "Hartree–Fock_orbitals_[binding_eV,kinetic_eV,electrons]": [[8.5, 10.8, 2, "moved to the ionisation energy"], [10.0, 18.1, 1], [10.6, 20.0, 1], [15.3, 25.3, 4], [15.7, 13.3, 1], [19.1, 11.5, 1], [25.7, 31.1, 2], [305.5, 435.9, 2]], "BEB_cross_section_Å²": {"8 eV": 0.021, "10 eV": 0.835, "12 eV": 1.83, "15 eV": 3.08, "20 eV": 5.02, "30 eV": 7.26, "50 eV": 8.44, "70 eV": 8.27, "100 eV": 7.55, "200 eV": 5.49, "500 eV": 3.02, "1000 eV": 1.78}, "its_peak": {"eV": 54, "Å²": 8.45}, "BEB_rate_coefficient_for_Maxwellian_electrons_m³_per_s": {"kT = 2 eV": {"value": 9.2e-16, "with_the_methods'_highest_and_lowest_ionisation_energies": [8.1e-16, 9.2e-16]}, "kT = 3 eV": {"value": 4.9e-15, "with_the_methods'_highest_and_lowest_ionisation_energies": [4.5e-15, 4.9e-15]}, "kT = 5 eV": {"value": 2.2e-14, "with_the_methods'_highest_and_lowest_ionisation_energies": [2.1e-14, 2.2e-14]}, "kT = 10 eV": {"value": 8.2e-14, "with_the_methods'_highest_and_lowest_ionisation_energies": [7.9e-14, 8.2e-14]}}, "on_G₀W₀'s_levels": {"G₀W₀_levels_[binding_eV,kinetic_eV,electrons,make-up]": [[8.3, 11.1, 2, "96% Sb 5p"], [9.9, 20.0, 1, "38% Sb 5p, 37% C 2p"], [10.5, 20.9, 1, "43% C 2p, 38% Sb 5p"], [14.4, 25.6, 4, "58% C 2p, 36% H 1s"], [15.3, 12.5, 1, "67% Sb 5s, 27% C 2p"], [16.8, 12.3, 1, "73% Sb 5s"], [22.5, 31.4, 2, "51% C 2s, 37% H 1s"], [279.5, 435.5, 2, "99% C 1s", "DFT's"]], "BEB_cross_section_Å²": {"10 eV": 0.629, "12 eV": 1.58, "15 eV": 2.85, "20 eV": 4.97, "30 eV": 7.38, "50 eV": 8.65, "70 eV": 8.5, "100 eV": 7.77, "200 eV": 5.66, "500 eV": 3.11, "1000 eV": 1.84}, "its_peak": {"eV": 54, "Å²": 8.67}, "BEB_rate_coefficient_for_Maxwellian_electrons_m³_per_s": {"kT = 2 eV": 7.5e-16, "kT = 3 eV": 4.3e-15, "kT = 5 eV": 2.1e-14, "kT = 10 eV": 8.1e-14}, "agreement": "Its first level, at 8.28 eV, is 2% above ωB97M-V's vertical ionisation energy without its spin–orbit shift. Its peak is 3% above that on Hartree–Fock's levels, and its rate at kT = 3 eV is 12% below theirs."}, "in_ωB97M-V": {"dipole_moment_D": 0.73, "mean_polarisability_Å³": 8.83}, "atoms_in_ωB97X-D3(BJ)_Å": "Sb 0.000 0.000 0.000; C 2.002 0.447 -0.652; H 2.012 0.626 -1.728; H 2.664 -0.390 -0.426; H 2.370 1.338 -0.141", "run_times": ["ωB97X-D3(BJ) relaxations of a neutral species, with its vibrations, and its single points in four functionals and with spin–orbit coupling, and its ions at that structure, its Hartree–Fock orbitals and its dipole in small fields, in PySCF (5 atoms): 147 s on 4 vCPUs (AMD EPYC).", "ωB97X-D3(BJ) single points of a neutral and its cation, with the neutral's Hartree–Fock orbitals and G0W0 levels, in PySCF (5 atoms): 18 s on 4 vCPUs (AMD EPYC)."]}